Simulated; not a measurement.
{"material": "amorphous Hf₅₀Pb₅₀ oxide", "family": "optical oxide films and glasses", "design": {"base": "Pb", "second": "Hf", "second_percent": 50, "third": null, "third_percent": 0, "fourth": null, "fourth_percent": 0}, "nominal_atomic_percent": {"Hf": 20.0, "O": 60.0, "Pb": 20.0}, "method": "One cell of this glass, which learned potentials quenched from the melt and DFT then relaxed. One cell's values scatter about the glass's. Springs kept the hot anions from pairing. So fast a quench leaves more disorder than a real glass has, and the composition may really crystallise or unmix. VASP then calculated the cells in r²SCAN+rVV10 at one k-point, without spin. A cell counts as relaxed if no force is over 0.15 eV/Å. A learned potential proposes how the ions follow a strain or a field, and directions in which it slides are pinned. That can leave one cell's modulus a fifth too high. The moduli are Voigt's averages, an upper bound. Neighbours are counted within 1.32 times the cation's usual distance to its three nearest anions, and their means are over the cations. The mean bond length averages each kind of bond's median. The formation energy is from the elements' crystals and molecules, whose runs had their own cutoff and k-meshes, with no correction. The electrons' responses are plain r²SCAN's. The spectrum is of independent electrons on a finer mesh, with the empty bands raised by HSE06's shift. Tauc's line is fitted where α is 30,000 to 200,000 per cm, and no gap is given where it ends well below the cells' lowest transitions. The index is at 633 nm, from ε∞ in a finite field, with that spectrum's dispersion.", "check_against_measurements": {"summary": "Against measurements on dense films and bulk glasses of oxides and oxynitrides, this method's mean error, and its root-mean-square error in a change, were: density 1% low and 5% (45 cases); Young's modulus 18% low and 21% (29 cases); index 1% high and 3% (34 cases); dielectric constant κ 3% low and 37% (76 cases); Tauc gap 13% low and 23% (31 cases, and 1 with no value). Over amorphous materials of all sorts, they were 1% high and 2% for 50 bond lengths, and 1% high and 13% for 53 coordination numbers. No formation energy or thermal conductivity was compared.", "properties": {"density": {"bar": "met", "least_change_taken_as_resolved": "12%"}, "Young's modulus": {"bar": "missed, with an error in a change of 21% (23% among films), against a bar of 11% and 64% for predicting no change", "least_change_taken_as_resolved": "26%"}, "refractive index": {"bar": "missed, with an error in a change of 4.1% among films, against a bar of 3.5% and 19% for predicting no change", "least_change_taken_as_resolved": "7%"}, "dielectric constant κ": {"bar": "missed, with an error in a change of 37% (45% among films), against a bar of 15% and 90% for predicting no change", "least_change_taken_as_resolved": "57%"}, "Tauc gap": {"bar": "missed, with an error in a change of 23%, against a bar of 9% and 39% for predicting no change", "least_change_taken_as_resolved": "26%"}, "mean bond length": {"bar": "missed, with an error in a change of 2.7% among films, against a bar of 2% and 22% for predicting no change", "least_change_taken_as_resolved": "4%"}, "mean coordination number": {"bar": "missed, with an error in a change of 13% (15% among films), against a bar of 10% and 69% for predicting no change", "least_change_taken_as_resolved": "17%"}}}, "atoms_in_the_cell": {"Hf": 20, "O": 60, "Pb": 20}, "density_g_per_cm3": 8.714, "youngs_modulus_gpa": 51.902, "mean_coordination": 5.45, "mean_bond_length_angstrom": 2.26, "formation_energy_ev_per_atom": -2.691, "static_dielectric_constant": 21.755, "refractive_index": 2.242, "tauc_gap_ev": 3.258, "bulk_modulus_gpa": 47.848, "shear_modulus_gpa": 19.672, "electronic_dielectric_constant": 4.744, "hse06_gap_between_levels_at_gamma_ev": 3.522, "failures": [], "structure_from_the_learned_potential": {"cubic_cell_side_angstrom": 11.866, "positions_angstrom": {"Hf": [[5.108, 4.387, 10.866], [5.396, 7.173, 9.122], [2.119, 5.119, 8.586], [7.417, 3.089, 4.915], [2.039, 3.8, 11.702], [11.291, 11.338, 7.591], [8.231, 3.878, 10.418], [8.562, 8.806, 2.575], [2.077, 4.166, 5.405], [3.887, 1.782, 4.046], [7.595, 5.354, 7.431], [4.861, 8.499, 2.987], [1.442, 8.398, 8.404], [7.658, 6.377, 4.419], [0.942, 1.384, 1.53], [0.61, 1.127, 5.17], [5.539, 10.843, 8.563], [3.04, 10.762, 6.057], [2.453, 10.53, 2.691], [8.209, 1.278, 7.695]], "O": [[8.806, 6.216, 6.09], [8.787, 6.838, 2.713], [4.953, 11.616, 10.566], [4.757, 6.409, 10.955], [7.683, 1.089, 5.708], [2.783, 0.916, 2.617], [1.658, 11.135, 4.498], [6.617, 9.327, 2.459], [1.668, 9.133, 10.165], [8.831, 5.138, 9.047], [5.889, 5.053, 8.796], [0.991, 4.221, 7.212], [11.705, 9.404, 7.736], [10.258, 9.918, 2.768], [3.951, 9.786, 1.643], [3.948, 3.93, 0.556], [3.81, 11.424, 7.814], [8.167, 8.506, 4.625], [9.305, 2.727, 4.186], [0.798, 4.132, 10.026], [9.643, 3.836, 11.77], [6.275, 2.869, 10.26], [2.522, 2.004, 5.556], [8.807, 2.108, 9.528], [3.389, 3.786, 3.855], [0.923, 3.391, 1.435], [5.804, 6.984, 3.972], [7.929, 3.268, 7.04], [6.552, 4.851, 5.674], [1.789, 1.771, 11.493], [2.017, 6.134, 4.935], [10.926, 11.488, 5.421], [4.426, 0.127, 5.082], [2.548, 8.941, 6.77], [3.402, 3.97, 9.753], [4.866, 9.073, 9.359], [11.02, 0.741, 0.695], [1.247, 8.936, 2.766], [0.664, 6.594, 8.784], [1.594, 5.876, 11.834], [1.394, 11.754, 6.82], [6.368, 10.186, 6.83], [6.953, 4.818, 11.731], [11.489, 1.683, 6.971], [1.418, 11.17, 1.065], [0.364, 3.257, 4.817], [0.282, 0.159, 9.304], [7.092, 7.516, 10.277], [3.815, 9.477, 4.337], [3.275, 6.877, 8.516], [5.818, 2.34, 3.937], [3.426, 4.626, 6.947], [6.525, 0.786, 8.497], [6.635, 7.217, 7.494], [3.653, 6.96, 2.273], [11.779, 1.061, 3.273], [7.276, 10.43, 9.966], [8.66, 8.785, 0.546], [9.362, 11.557, 7.918], [7.722, 4.576, 3.418]], "Pb": [[11.023, 1.961, 10.593], [6.502, 11.198, 4.82], [10.758, 3.816, 6.456], [11.401, 5.872, 10.679], [4.943, 4.867, 2.645], [8.232, 8.805, 6.833], [2.918, 7.661, 11.74], [4.991, 3.183, 7.804], [1.715, 1.644, 8.24], [8.834, 8.904, 10.18], [2.428, 11.366, 10.67], [6.888, 6.892, 0.542], [9.605, 0.531, 3.635], [6.961, 0.814, 10.917], [3.843, 7.069, 6.032], [5.691, 9.739, 11.549], [11.633, 9.401, 4.588], [11.188, 10.329, 0.665], [1.458, 6.627, 2.779], [9.75, 4.278, 2.409]]}}, "structure_relaxed_by_dft": {"cubic_cell_side_angstrom": 11.824, "positions_angstrom": {"Hf": [[5.089, 4.373, 10.843], [5.358, 7.159, 9.099], [2.096, 5.088, 8.561], [7.395, 3.077, 4.904], [2.025, 3.805, 11.669], [11.233, 11.283, 7.555], [8.213, 3.853, 10.39], [8.563, 8.77, 2.564], [2.056, 4.154, 5.392], [3.869, 1.792, 4.029], [7.539, 5.342, 7.419], [4.852, 8.47, 2.979], [1.435, 8.347, 8.35], [7.655, 6.349, 4.408], [0.933, 1.379, 1.504], [0.581, 1.134, 5.148], [5.503, 10.82, 8.556], [3.03, 10.717, 6.028], [2.462, 10.505, 2.658], [8.173, 1.263, 7.674]], "O": [[8.777, 6.207, 6.102], [8.813, 6.796, 2.701], [4.954, 11.6, 10.563], [4.754, 6.395, 10.942], [7.634, 1.088, 5.693], [2.775, 0.915, 2.597], [1.644, 11.078, 4.472], [6.614, 9.289, 2.43], [1.62, 9.102, 10.111], [8.794, 5.118, 9.021], [5.857, 5.046, 8.787], [0.978, 4.156, 7.2], [11.661, 9.348, 7.649], [10.229, 9.906, 2.756], [3.961, 9.742, 1.62], [3.933, 3.917, 0.581], [3.773, 11.412, 7.797], [8.15, 8.47, 4.601], [9.315, 2.734, 4.268], [0.774, 4.127, 9.998], [9.65, 3.878, 11.72], [6.234, 2.847, 10.19], [2.499, 1.996, 5.539], [8.77, 2.09, 9.494], [3.373, 3.787, 3.847], [0.915, 3.39, 1.447], [5.802, 6.961, 3.964], [7.836, 3.256, 7.043], [6.535, 4.861, 5.64], [1.76, 1.778, 11.432], [1.977, 6.12, 4.923], [10.862, 11.453, 5.39], [4.402, 0.142, 5.066], [2.573, 8.9, 6.745], [3.375, 3.96, 9.749], [4.827, 9.058, 9.364], [10.969, 0.736, 0.671], [1.257, 8.909, 2.709], [0.639, 6.556, 8.718], [1.585, 5.871, 11.785], [1.372, 11.703, 6.779], [6.322, 10.145, 6.826], [6.929, 4.765, 11.713], [11.419, 1.654, 6.961], [1.424, 11.136, 1.037], [0.345, 3.243, 4.794], [0.274, 0.121, 9.277], [7.077, 7.493, 10.223], [3.823, 9.461, 4.328], [3.256, 6.857, 8.512], [5.799, 2.343, 3.91], [3.41, 4.612, 6.924], [6.477, 0.802, 8.46], [6.563, 7.204, 7.448], [3.647, 6.936, 2.258], [11.735, 1.043, 3.244], [7.26, 10.425, 9.921], [8.664, 8.75, 0.537], [9.299, 11.475, 7.886], [7.724, 4.545, 3.401]], "Pb": [[11.015, 1.944, 10.522], [6.479, 11.152, 4.799], [10.68, 3.801, 6.445], [11.31, 5.864, 10.639], [4.957, 4.84, 2.638], [8.22, 8.777, 6.818], [2.905, 7.67, 11.704], [4.995, 3.102, 7.827], [1.746, 1.624, 8.187], [8.833, 8.891, 10.115], [2.411, 11.322, 10.601], [6.888, 6.868, 0.545], [9.56, 0.542, 3.578], [6.951, 0.814, 10.927], [3.876, 6.989, 5.996], [5.695, 9.705, 11.543], [11.629, 9.36, 4.582], [11.155, 10.262, 0.632], [1.436, 6.589, 2.747], [9.79, 4.303, 2.412]]}}, "run_times": ["melt and quench on the learned potential PET-MAD-S 1.6 (with VASP's single points, to correct its pressure), 6 runs (100 atoms): 7,382 to 7,912 s each on 4 vCPUs (AMD EPYC).", "r²SCAN+rVV10 relaxation in VASP, 6 runs (100 atoms): 523 to 1,856 s each on 16 vCPUs (AMD EPYC, Intel Xeon).", "r²SCAN response to a field in VASP, 3 runs (100 atoms): 1,383 to 3,286 s each on 16 vCPUs (AMD EPYC, Intel Xeon).", "r²SCAN response to a field in VASP (again, by damped steps, as the Born charges had missed their sum rule), 3 runs (100 atoms): 2,037 to 3,852 s each on 16 vCPUs (AMD EPYC, Intel Xeon).", "r²SCAN+rVV10 force constants in VASP, 3 runs (100 atoms): 694 to 1,022 s each on 16 vCPUs (AMD EPYC, Intel Xeon).", "r²SCAN+rVV10 elastic constants in VASP, 6 runs (100 atoms): 1,235 to 2,262 s each on 16 vCPUs (AMD EPYC, Intel Xeon).", "HSE06 levels in VASP, 4 runs (100 atoms): 283 to 528 s each on 16 vCPUs (AMD EPYC, Intel Xeon).", "r²SCAN optical spectrum in VASP, 4 runs (100 atoms): 834 to 1,306 s each on 16 vCPUs (AMD EPYC, Intel Xeon).", "r²SCAN response to a field in VASP, with no result: 24,951 s on 16 vCPUs (AMD EPYC)."]}